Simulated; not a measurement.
{"formula": "Rb3Ta3O6(BO3)2", "space_group": "P-62m", "property": "Bader charges", "method": {"name": "r²SCAN, with Bader's analysis of the density", "program": "our DFT code", "known_error": "In our tests on over 100 crystals, our DFT code's and VASP's mean charges of an element differed by 0.01 e in the median, and by about 0.3 e at most, in perchlorates, where our DFT code's match a calculation with all the electrons."}, "notes": ["Sites are numbered by element in the order of the structure's list, and are given only where an element's atoms differ by 0.05 e or more.", "A Bader charge is not an oxidation state: in a salt it's usually smaller, and in an alloy it also counts how the atoms share the space.", "Our own script averages the atoms' charges, and gives any maximum of the density on a bond between two like atoms of a non-metal or metalloid to those atoms.", "The values leave out spin–orbit coupling.", "The remaining notes are on the crystal's structure and ground state.", "In a wide-gap oxide of Ti, V, Nb, Ta, Mo or W, the gap in r²SCAN is typically 0 to 15% below the measured edge of absorption, by our tests."], "structure": {"cell": {"a": 8.865, "c": 3.931}, "sites": [["Rb", "3f", 0.4049, 0, 0], ["Ta", "3g", 0.755, 0, 0.5], ["B", "2d", "1/3", "2/3", 0.5], ["O", "3f", 0.7384, 0, 0], ["O", "3g", 0.1752, 0, 0.5], ["O", "6k", 0.1925, 0.6917, 0.5]], "relaxed_in": "r²SCAN", "starting_structure": "a calculated one from the Open Quantum Materials Database"}, "values": {"mean_charges_e": {"Rb": 0.86, "Ta": 3.08, "B": 2.41, "O": -1.39}, "charges_of_unlike_sites_e": {"O1": -1.26, "O2": -1.24, "O3": -1.52}, "mean_basin_volumes_Å3": {"Rb": 21.7, "Ta": 9.0, "B": 1.8, "O": 14.3}}, "ground_state": {"method": "r²SCAN", "program": "our DFT code", "energy_above_hull_meV_per_atom": 0, "magnetic_order": "none"}, "run_times": {"this_property": ["Our DFT code, r²SCAN single point with Bader charges (20 atoms, 250 k-points): 71 s on 4 vCPUs (Intel Xeon)."]}}